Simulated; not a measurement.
{"material": "Cu(001) on B-ended Ta₂B(001) (CuAl₂ structure)", "family": "metal films on borides", "design": {"metal": "Cu(001)", "substrate": "Ta2B(001):B"}, "interface": "Cu(001) on B-ended Ta₂B(001) (CuAl₂ structure)", "metal_structure": "fcc", "model": "A clean film on a clean face, at 0 K. It is strained to a common cell with at least six of its atoms to a layer, and never to a smaller one or a multiple of that, even where the two lattices match, so it usually meets the face at many different sites. The work of adhesion is the work to part them, or twice the metal's surface energy if that is less. The contact angle follows from it by the Young–Dupré equation.", "method": "r²SCAN+rVV10 with PAW at 450 eV, in the DFT code. The learned potential PET-MAD searched for the face's reconstruction and the film's placing, and DFT relaxed the lowest that it found, with the ceramic's lower half held and the film's outer layers rigid. There is no dipole correction. Each material's crystal and surface energy, and an insulator's band edges, were calculated once beforehand, and aren't among this design's timed runs.", "check_against_measurements": {"summary": "The work of adhesion was compared with published wetting, mostly read at second hand (Samsonov 1973, Passerone 2006 and 2007, and others). Nearly all is of liquid drops, whose works were divided by 0.78, the median ratio of the liquids' measured tensions to the calculated surface energies. On 18 pairs, changes were 1.21 J/m² off, against 1.36 for predicting none. All 18 were calculated to wet fully, though 13 were measured at over 90°, perhaps on oxidised faces. Each value is then twice the metal's surface energy, whatever the substrate. With one disputed pair, Cu on TiB₂, the method is no better than predicting no change. The height is unchecked. Those pairs are all on TiB₂, ZrB₂ and HfB₂, so the other borides are unchecked, as are films of Sb, Bi and compounds.", "properties": {"work of adhesion": {"bar": "missed, with an error in a change of 1.21 J/m² where at most 0.45 was allowed, and 55% of signs right where 80% were needed", "least_change_taken_as_resolved": "1.3 J/m²"}}}, "warnings": ["This face's ending names its highest atoms, or an ionic crystal's highest cation, which needn't make up its whole outer plane."], "work_of_adhesion_J_per_m2": 3.91, "work_to_part_J_per_m2": 3.91, "work_to_part_before_sides_relax_J_per_m2": 4.23, "work_to_part_by_PET_MAD_J_per_m2": 3.31, "given_back_as_sides_relax_J_per_m2": {"film": 0.15, "ceramic": 0.17}, "contact_angle_degrees": 20, "metal_surface_energy_J_per_m2": 2.02, "ceramic_surface_energy_mean_of_both_faces_J_per_m2": 3.34, "first_layer_above_highest_ceramic_atom_angstrom": 1.36, "first_layer_to_nearest_ceramic_atom": {"Cu–Ta": {"least_angstrom": 2.61, "mean_angstrom": 2.74, "film_atoms": 21, "film_atoms_near_the_least": 19, "near_means_within_angstrom": 0.35}, "Cu–B": {"least_angstrom": 1.91, "mean_angstrom": 2.24, "film_atoms": 21, "film_atoms_near_the_least": 14, "near_means_within_angstrom": 0.35}}, "in_the_top_angstrom_of_a_cell_of_the_bare_face": "2 B and 4 Ta", "area_angstrom2": 133.4, "film_principal_strains": [0.0571, -0.0521], "angle_as_laid_between_film_shortest_in_plane_bond_and_face_shortest_repeat_degrees": 26.6, "k_mesh": [5, 1, 1], "crystals": ["Ta₂B is indexed in I4/mcm, with a = 5.775 Å, c = 4.853 Å, as DFT relaxed it. It started from the Crystallography Open Database's entry 1511330, which PET-MAD relaxed first."], "structure_relaxed_by_PET_MAD": {"cell_angstrom": [[5.775, 0.0, 0.0], [0.0, 23.101, 0.0], [0.0, 0.0, 26.061]], "elements": ["Ta", "Ta", "Ta", "Ta", "Ta", "Ta", "Ta", "Ta", "Ta", "Ta", "Ta", "Ta", "Ta", "Ta", "Ta", "Ta", "B", "B", "B", "B", "B", "B", "B", "B", "Ta", "Ta", "Ta", "Ta", "Ta", "Ta", "Ta", "Ta", "Ta", "Ta", "Ta", "Ta", "Ta", "Ta", "Ta", "Ta", "B", "B", "B", "B", "B", "B", "B", "B", "Ta", "Ta", "Ta", "Ta", "Ta", "Ta", "Ta", "Ta", "Ta", "Ta", "Ta", "Ta", "Ta", "Ta", "Ta", "Ta", "B", "B", "B", "B", "B", "B", "B", "B", "Ta", "Ta", "Ta", "Ta", "Ta", "Ta", "Ta", "Ta", "Ta", "Ta", "Ta", "Ta", "Ta", "Ta", "Ta", "Ta", "B", "B", "B", "B", "B", "B", "B", "B", "Cu", "Cu", "Cu", "Cu", "Cu", "Cu", "Cu", "Cu", "Cu", "Cu", "Cu", "Cu", "Cu", "Cu", "Cu", "Cu", "Cu", "Cu", "Cu", "Cu", "Cu", "Cu", "Cu", "Cu", "Cu", "Cu", "Cu", "Cu", "Cu", "Cu", "Cu", "Cu", "Cu", "Cu", "Cu", "Cu", "Cu", "Cu", "Cu", "Cu", "Cu", "Cu", "Cu", "Cu", "Cu", "Cu", "Cu", "Cu", "Cu", "Cu", "Cu", "Cu", "Cu", "Cu", "Cu", "Cu", "Cu", "Cu", "Cu", "Cu", "Cu", "Cu", "Cu", "Cu", "Cu", "Cu", "Cu", "Cu", "Cu", "Cu", "Cu", "Cu", "Cu", "Cu", "Cu", "Cu", "Cu", "Cu", "Cu", "Cu", "Cu", "Cu", "Cu", "Cu"], "positions_angstrom": [[4.829, 1.934, 5.5], [4.829, 7.709, 5.5], [4.829, 13.484, 5.5], [4.829, 19.26, 5.5], [0.947, 3.842, 5.5], [0.947, 9.617, 5.5], [0.947, 15.392, 5.5], [0.947, 21.167, 5.5], [1.934, 0.948, 5.5], [1.934, 6.723, 5.5], [1.934, 12.498, 5.5], [1.934, 18.273, 5.5], [3.841, 4.83, 5.501], [3.841, 10.606, 5.501], [3.841, 16.381, 5.501], [3.841, 22.156, 5.501], [2.888, 2.888, 6.632], [2.888, 8.663, 6.632], [2.888, 14.438, 6.632], [2.888, 20.214, 6.632], [0.0, 0.001, 6.638], [0.0, 5.776, 6.638], [0.0, 11.551, 6.638], [0.0, 17.326, 6.638], [1.92, 4.808, 7.89], [1.92, 10.583, 7.89], [1.92, 16.358, 7.89], [1.92, 22.134, 7.89], [4.807, 3.856, 7.889], [4.807, 9.631, 7.889], [4.807, 15.406, 7.889], [4.807, 21.181, 7.889], [3.855, 0.968, 7.889], [3.855, 6.743, 7.889], [3.855, 12.519, 7.889], [3.855, 18.294, 7.889], [0.968, 1.92, 7.89], [0.968, 7.696, 7.89], [0.968, 13.471, 7.89], [0.968, 19.246, 7.89], [0.0, 0.0, 9.082], [0.0, 5.775, 9.082], [0.0, 11.55, 9.082], [0.0, 17.326, 9.082], [2.888, 2.888, 9.082], [2.888, 8.663, 9.082], [2.888, 14.438, 9.082], [2.888, 20.213, 9.082], [4.802, 1.936, 10.341], [4.784, 7.701, 10.345], [4.779, 13.471, 10.342], [4.807, 19.246, 10.349], [0.988, 3.85, 10.347], [0.97, 9.617, 10.342], [0.97, 15.413, 10.353], [0.998, 21.182, 10.343], [1.933, 0.997, 10.35], [1.922, 6.754, 10.339], [1.911, 12.517, 10.335], [1.92, 18.312, 10.369], [3.849, 4.794, 10.342], [3.843, 10.554, 10.354], [3.855, 16.347, 10.365], [3.862, 22.136, 10.333], [2.899, 2.9, 11.674], [2.871, 8.643, 11.675], [2.857, 14.414, 11.682], [2.92, 20.244, 11.682], [5.805, 0.025, 11.594], [5.771, 5.771, 11.58], [5.745, 11.526, 11.606], [5.776, 17.326, 11.678], [1.916, 4.813, 12.799], [1.867, 10.537, 12.79], [1.894, 16.341, 12.829], [1.97, 22.198, 12.772], [4.831, 3.863, 12.79], [4.762, 9.634, 12.854], [4.726, 15.4, 12.837], [4.898, 21.174, 12.699], [3.905, 1.01, 12.796], [3.846, 6.728, 12.793], [3.806, 12.456, 12.776], [3.887, 18.329, 12.802], [1.0, 1.917, 12.844], [0.928, 7.688, 12.774], [0.885, 13.484, 12.7], [1.055, 19.245, 12.858], [5.776, -0.023, 13.369], [5.777, 5.775, 13.336], [5.786, 11.57, 13.387], [5.764, 17.322, 13.48], [2.927, 2.921, 13.724], [2.83, 8.61, 13.712], [2.794, 14.343, 13.58], [2.995, 20.318, 13.616], [6.139, 23.299, 15.252], [3.838, 22.172, 14.96], [7.352, 21.011, 15.103], [7.0, 26.588, 15.085], [4.777, 25.497, 15.062], [8.323, 24.375, 15.101], [5.736, 28.847, 15.251], [9.25, 27.748, 15.061], [6.71, 32.229, 15.05], [4.495, 31.124, 15.085], [8.014, 29.96, 15.044], [7.602, 35.494, 14.964], [5.308, 34.408, 15.249], [8.937, 33.316, 15.112], [6.164, 37.82, 15.083], [4.044, 36.672, 15.146], [6.818, 40.776, 15.192], [4.543, 40.012, 15.131], [8.369, 38.703, 15.249], [5.216, 42.944, 15.037], [8.777, 42.048, 15.206], [7.978, 22.747, 16.926], [5.761, 21.616, 16.945], [3.573, 20.606, 16.955], [8.842, 26.082, 16.935], [6.617, 24.993, 16.968], [4.39, 23.855, 16.934], [7.52, 28.296, 16.933], [5.284, 27.156, 16.95], [8.392, 31.612, 16.934], [6.18, 30.543, 16.944], [3.946, 29.405, 16.931], [9.237, 34.934, 16.936], [7.055, 33.834, 16.94], [4.84, 32.702, 16.973], [7.853, 37.06, 16.976], [5.665, 36.069, 16.961], [8.599, 40.398, 17.003], [6.441, 39.271, 17.029], [4.277, 38.232, 17.007], [7.144, 42.57, 16.998], [4.984, 41.508, 17.01], [6.271, 23.345, 18.78], [4.071, 22.245, 18.78], [7.646, 21.145, 18.78], [7.096, 26.645, 18.78], [4.896, 25.545, 18.78], [8.471, 24.445, 18.78], [5.721, 28.845, 18.78], [9.296, 27.745, 18.78], [6.546, 32.145, 18.78], [4.346, 31.045, 18.78], [7.921, 29.945, 18.78], [7.371, 35.446, 18.78], [5.171, 34.346, 18.78], [8.746, 33.245, 18.78], [5.996, 37.646, 18.78], [3.796, 36.546, 18.78], [6.821, 40.946, 18.78], [4.621, 39.846, 18.78], [8.196, 38.746, 18.78], [5.446, 43.146, 18.78], [9.021, 42.046, 18.78], [8.058, 22.795, 20.561], [5.858, 21.695, 20.561], [3.658, 20.595, 20.561], [8.884, 26.095, 20.561], [6.684, 24.995, 20.561], [4.483, 23.895, 20.561], [7.508, 28.295, 20.561], [5.308, 27.195, 20.561], [8.334, 31.595, 20.561], [6.133, 30.495, 20.561], [3.933, 29.395, 20.561], [9.158, 34.896, 20.561], [6.958, 33.795, 20.561], [4.758, 32.695, 20.561], [7.784, 37.096, 20.561], [5.583, 35.996, 20.561], [8.608, 40.396, 20.561], [6.408, 39.296, 20.561], [4.208, 38.196, 20.561], [7.234, 42.596, 20.561], [5.033, 41.496, 20.561]]}, "structure_relaxed_by_DFT": {"cell_angstrom": [[5.775, 0.0, 0.0], [0.0, 23.101, 0.0], [0.0, 0.0, 26.061]], "elements": ["Ta", "Ta", "Ta", "Ta", "Ta", "Ta", "Ta", "Ta", "Ta", "Ta", "Ta", "Ta", "Ta", "Ta", "Ta", "Ta", "B", "B", "B", "B", "B", "B", "B", "B", "Ta", "Ta", "Ta", "Ta", "Ta", "Ta", "Ta", "Ta", "Ta", "Ta", "Ta", "Ta", "Ta", "Ta", "Ta", "Ta", "B", "B", "B", "B", "B", "B", "B", "B", "Ta", "Ta", "Ta", "Ta", "Ta", "Ta", "Ta", "Ta", "Ta", "Ta", "Ta", "Ta", "Ta", "Ta", "Ta", "Ta", "B", "B", "B", "B", "B", "B", "B", "B", "Ta", "Ta", "Ta", "Ta", "Ta", "Ta", "Ta", "Ta", "Ta", "Ta", "Ta", "Ta", "Ta", "Ta", "Ta", "Ta", "B", "B", "B", "B", "B", "B", "B", "B", "Cu", "Cu", "Cu", "Cu", "Cu", "Cu", "Cu", "Cu", "Cu", "Cu", "Cu", "Cu", "Cu", "Cu", "Cu", "Cu", "Cu", "Cu", "Cu", "Cu", "Cu", "Cu", "Cu", "Cu", "Cu", "Cu", "Cu", "Cu", "Cu", "Cu", "Cu", "Cu", "Cu", "Cu", "Cu", "Cu", "Cu", "Cu", "Cu", "Cu", "Cu", "Cu", "Cu", "Cu", "Cu", "Cu", "Cu", "Cu", "Cu", "Cu", "Cu", "Cu", "Cu", "Cu", "Cu", "Cu", "Cu", "Cu", "Cu", "Cu", "Cu", "Cu", "Cu", "Cu", "Cu", "Cu", "Cu", "Cu", "Cu", "Cu", "Cu", "Cu", "Cu", "Cu", "Cu", "Cu", "Cu", "Cu", "Cu", "Cu", "Cu", "Cu", "Cu", "Cu"], "positions_angstrom": [[4.829, 1.934, 5.5], [4.829, 7.709, 5.5], [4.829, 13.484, 5.5], [4.829, 19.26, 5.5], [0.947, 3.842, 5.5], [0.947, 9.617, 5.5], [0.947, 15.392, 5.5], [0.947, 21.167, 5.5], [1.934, 0.948, 5.5], [1.934, 6.723, 5.5], [1.934, 12.498, 5.5], [1.934, 18.273, 5.5], [3.841, 4.83, 5.501], [3.841, 10.606, 5.501], [3.841, 16.381, 5.501], [3.841, 22.156, 5.501], [2.888, 2.888, 6.632], [2.888, 8.663, 6.632], [2.888, 14.438, 6.632], [2.888, 20.214, 6.632], [0.0, 0.001, 6.638], [0.0, 5.776, 6.638], [0.0, 11.551, 6.638], [0.0, 17.326, 6.638], [1.92, 4.808, 7.89], [1.92, 10.583, 7.89], [1.92, 16.358, 7.89], [1.92, 22.134, 7.89], [4.807, 3.856, 7.889], [4.807, 9.631, 7.889], [4.807, 15.406, 7.889], [4.807, 21.181, 7.889], [3.855, 0.968, 7.889], [3.855, 6.743, 7.889], [3.855, 12.519, 7.889], [3.855, 18.294, 7.889], [0.968, 1.92, 7.89], [0.968, 7.696, 7.89], [0.968, 13.471, 7.89], [0.968, 19.246, 7.89], [0.0, 0.0, 9.082], [0.0, 5.775, 9.082], [0.0, 11.55, 9.082], [0.0, 17.326, 9.082], [2.888, 2.888, 9.082], [2.888, 8.663, 9.082], [2.888, 14.438, 9.082], [2.888, 20.213, 9.082], [4.806, 1.945, 10.305], [4.786, 7.706, 10.31], [4.782, 13.475, 10.308], [4.812, 19.255, 10.313], [0.985, 3.839, 10.309], [0.964, 9.602, 10.303], [0.96, 15.399, 10.315], [0.992, 21.173, 10.307], [1.94, 0.991, 10.311], [1.932, 6.75, 10.307], [1.916, 12.51, 10.302], [1.926, 18.3, 10.325], [3.84, 4.794, 10.308], [3.835, 10.557, 10.312], [3.843, 16.353, 10.324], [3.855, 22.137, 10.302], [2.9, 2.901, 11.633], [2.869, 8.64, 11.632], [2.85, 14.41, 11.611], [2.919, 20.242, 11.619], [5.804, 0.024, 11.501], [5.77, 5.77, 11.481], [5.742, 11.521, 11.514], [5.771, 17.323, 11.599], [1.925, 4.824, 12.742], [1.868, 10.546, 12.731], [1.887, 16.336, 12.775], [1.981, 22.204, 12.719], [4.848, 3.851, 12.737], [4.771, 9.624, 12.798], [4.718, 15.397, 12.789], [4.906, 21.165, 12.655], [3.898, 0.992, 12.736], [3.836, 6.712, 12.74], [3.788, 12.44, 12.722], [3.878, 18.318, 12.753], [0.989, 1.924, 12.788], [0.91, 7.696, 12.721], [0.867, 13.488, 12.645], [1.048, 19.245, 12.8], [5.774, -0.019, 13.28], [5.773, 5.774, 13.239], [5.783, 11.572, 13.303], [5.758, 17.324, 13.417], [2.929, 2.922, 13.671], [2.826, 8.607, 13.659], [2.784, 14.33, 13.524], [2.99, 20.32, 13.554], [6.129, 23.298, 15.16], [3.832, 22.184, 14.896], [7.317, 21.012, 15.015], [6.985, 26.612, 14.997], [4.792, 25.472, 14.977], [8.305, 24.361, 15.014], [5.738, 28.853, 15.151], [9.269, 27.77, 14.969], [6.695, 32.254, 14.969], [4.51, 31.107, 15.0], [7.996, 29.944, 14.956], [7.622, 35.497, 14.883], [5.322, 34.41, 15.164], [8.951, 33.337, 15.027], [6.201, 37.893, 14.974], [4.104, 36.688, 15.047], [6.837, 40.768, 15.118], [4.563, 40.033, 15.075], [8.412, 38.725, 15.17], [5.22, 42.886, 14.949], [8.769, 42.047, 15.138], [7.974, 22.741, 16.829], [5.75, 21.621, 16.844], [3.573, 20.606, 16.851], [8.841, 26.085, 16.819], [6.619, 24.997, 16.864], [4.385, 23.861, 16.84], [7.521, 28.293, 16.836], [5.278, 27.163, 16.845], [8.395, 31.614, 16.82], [6.189, 30.542, 16.842], [3.945, 29.414, 16.835], [9.248, 34.951, 16.836], [7.066, 33.838, 16.845], [4.842, 32.703, 16.872], [7.869, 37.069, 16.864], [5.689, 36.076, 16.855], [8.608, 40.402, 16.918], [6.451, 39.275, 16.941], [4.292, 38.231, 16.909], [7.146, 42.58, 16.902], [4.991, 41.513, 16.929], [6.274, 23.348, 18.667], [4.074, 22.248, 18.667], [7.649, 21.148, 18.667], [7.099, 26.648, 18.667], [4.899, 25.548, 18.667], [8.474, 24.448, 18.667], [5.724, 28.848, 18.667], [9.299, 27.748, 18.667], [6.549, 32.149, 18.667], [4.349, 31.049, 18.667], [7.924, 29.948, 18.667], [7.374, 35.449, 18.667], [5.174, 34.349, 18.667], [8.749, 33.249, 18.667], [5.999, 37.649, 18.667], [3.799, 36.549, 18.667], [6.824, 40.949, 18.667], [4.624, 39.849, 18.667], [8.199, 38.749, 18.667], [5.449, 43.149, 18.667], [9.024, 42.049, 18.667], [8.061, 22.798, 20.447], [5.861, 21.698, 20.447], [3.661, 20.598, 20.447], [8.886, 26.098, 20.447], [6.686, 24.998, 20.447], [4.486, 23.898, 20.447], [7.511, 28.298, 20.447], [5.311, 27.198, 20.447], [8.336, 31.599, 20.447], [6.136, 30.498, 20.447], [3.936, 29.398, 20.447], [9.161, 34.899, 20.447], [6.961, 33.799, 20.447], [4.761, 32.699, 20.447], [7.786, 37.099, 20.447], [5.586, 35.999, 20.447], [8.611, 40.399, 20.447], [6.411, 39.299, 20.447], [4.211, 38.199, 20.447], [7.236, 42.599, 20.447], [5.036, 41.499, 20.447]]}, "notes_on_the_results": {"warnings": ["The ceramic's top, from which the height is taken, is at its highest B, and 0.28 Å above the bare face's. Of the atoms in its outer 1 Å, 4 of 8 B have risen by 0.14 to 0.29 Å and 2 of 8 B have sunk by 0.11 to 0.15 Å. The rest have kept their heights within 0.1 Å."]}, "run_times": ["search of a film's placings with PET-MAD (180 atoms): 133 s on 16 vCPUs (AMD EPYC).", "r²SCAN+rVV10 relaxation of a slab, 5 runs (84 to 180 atoms): 54 to 693 s each on 16 vCPUs (AMD EPYC, Intel Xeon)."]}